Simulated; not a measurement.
{"formula": "CaPmCuSe3", "space_group": "P2_1/m", "property": "band gap", "method": {"name": "HSE06, without phonons or spin–orbit coupling", "program": "our DFT code", "known_error": "In our tests on 80 compounds of Cu or Ag, HSE06 missed the measured gap by 0.35 eV on average, and was usually too narrow."}, "notes": ["Real 4f levels can lie within the gap, and absorb light below it.", "The remaining notes are on the crystal's structure and ground state.", "Pm is calculated as trivalent, with its 4f electrons held in the core, so their moment and levels are left out. Its PAW file is pslibrary's, regenerated with an added f projector that was set by agreement with VASP."], "structure": {"cell": {"a": 8.371, "b": 4.017, "c": 8.947, "beta": 101.6}, "sites": [["Ca", "2e", 0.181, 0.25, 0.2382], ["Pm", "2e", 0.6729, 0.25, 0.1752], ["Cu", "2e", 0.0799, 0.25, 0.5799], ["Se", "2e", 0.0873, 0.25, 0.8588], ["Se", "2e", 0.5811, 0.25, 0.8345], ["Se", "2e", 0.7766, 0.25, 0.5002]], "relaxed_in": "r²SCAN+rVV10", "starting_structure": "a calculated one from the Alexandria database"}, "values": {"band_gap_eV": 1.27, "gap_type": "direct", "valence_top_at": "Γ", "conduction_bottom_at": "Γ", "least_direct_gap_eV": 1.27}, "ground_state": {"method": "r²SCAN+rVV10", "program": "our DFT code", "energy_above_hull_meV_per_atom": 41, "band_gap_eV": 0.66, "magnetic_order_without_4f_moments": "none"}, "run_times": {"this_property": ["Our DFT code, HSE06 single point with band energies (12 atoms, 48 k-points, bands at 4 k-points): 2.1 min on 16 vCPUs (AMD EPYC)."]}}